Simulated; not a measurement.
{"formula": "IrAsS4", "space_group": "C2/m", "property": "relaxed structure and formation energy", "method": {"name": "r²SCAN+rVV10", "program": "dft", "known_error": "On layered crystals in our tests, it missed measured formation enthalpies by 0.08 eV per atom and volumes by 1.9% on average. Its competing phases and elements may have used one too. Put on one zero, their energies agreed within 0.13 meV per atom in nine of ten, but about one magnetic run in fifty ended in another state."}, "notes": ["The values with spin–orbit coupling rest on a further run, with no atom moved. All the others leave it out.", "The hull is built from a list of measured and predicted phases of these elements, in the same method. Most of those were relaxed by a learned potential and then loosely by DFT, which in a few left the potential's cell as it was.", "In our tests the cohesive energies of 22 transition metals missed by 0.4 eV per atom on average, and a compound carries its elements' errors in proportion.", "A label such as S1 counts that element's sites, in the structure's order.", "The formation energy is relative to fcc Ir, grey As and orthorhombic S₈.", "Our list of phases has no other structure of this formula, so none was compared."], "caution": "Some of these results are doubtful; see the notes after them.", "values": {"formation_energy_eV_per_atom": -0.351, "energy_above_hull_meV_per_atom": 9, "cohesive_energy_eV_per_atom": 4.18, "band_gap_eV": 0.35, "gap_is_direct": false, "least_direct_gap_eV": 1.07, "density_g_per_cm3": 5.69, "volume_Å3_per_atom": 19.23, "magnetic_order": "none", "formation_energy_with_spin_orbit_eV_per_atom": -0.352, "band_gap_with_spin_orbit_eV": 0.37, "least_direct_gap_with_spin_orbit_eV": 1.0, "dimensions_of_bonding": 2, "is_polar": false, "nearest_neighbours_Å": {"As–S": 2.35, "Ir–S": 2.35}, "neighbours": {"Ir": "6 S (2 at 2.35 and 4 at 2.36 Å) [IrS₆ octahedron, angles 84 to 96°]", "As": "6 S (2 at 2.35 and 4 at 2.44 Å) [AsS₆ octahedron, angles 85 to 95°]", "S1": "1 Ir at 2.35 Å and 2 As at 2.44 Å", "S2": "1 As at 2.35 Å and 2 Ir at 2.36 Å"}, "shortest_distances_of_other_pairs_Å": {"Ir–Ir": 3.5}, "lowest_mixture_of_other_formulas": [{"formula": "IrAsS", "space_group": "Pca2_1", "share_of_atoms": 0.5, "formation_energy_eV_per_atom": -0.719, "structure_is_by_analogy": true}, {"formula": "S", "share_of_atoms": 0.5}], "energy_above_that_mixture_meV_per_atom": 9}, "structure": {"cell": {"a": 12.405, "b": 3.495, "c": 5.981, "beta": 117.17}, "sites": [["Ir", "2a", 0, 0, 0], ["As", "2d", 0, 0.5, 0.5], ["S", "4i", 0.1213, 0, 0.7916], ["S", "4i", 0.3877, 0, 0.7281]], "relaxed_in": "r²SCAN+rVV10", "before_relaxation": {"source": "a calculated one from the Alexandria database", "space_group": "C2/m", "cell": {"a": 13.859, "b": 3.529, "c": 6.043, "beta": 114.69}, "sites": [["Ir", "2a", 0, 0, 0], ["As", "2d", 0, 0.5, 0.5], ["S", "4i", 0.107, 0, 0.7803], ["S", "4i", 0.4013, 0, 0.742]]}}, "notes_on_the_results": {"notes": ["DFT reaches this structure both by itself and after a learned potential has taken the relaxation's first steps. No distortion of lower symmetry was looked for, except any that an order of spins or orbitals brings, so the crystal may be unstable against one.", "With a gap as narrow as this crystal's, r²SCAN+rVV10 can put the wrong valley lowest, as it does in Ge.", "Through its 6 S, Ir shares edges with 2 Ir and 4 As. Through its 6 S, As shares edges with 4 Ir and 2 As.", "The strongest bonds, judged by their lengths, form layers, and the shortest contact between those is S–S at 3.49 Å.", "No moments survive from a start with parallel spins.", "The band gap is indirect, from a point near k = (0, 0.23, 0.5) to the zone-boundary point k = (1, 0, −0.5). The least direct gap lies at a point near k = (0.87, 0, −0.47). Here k is in the reciprocal axes of the conventional cell.", "In r²SCAN+rVV10, a gap as narrow as this crystal's is often half the real one, or less."]}, "run_times": {"relaxation_and_ground_state": ["The learned potential PET-MAD, first guess at the structure, which DFT may not use (6 atoms): 16 s on 4 vCPUs (AMD EPYC).", "r²SCAN+rVV10 single point, 7 runs (6 atoms): from 6 s (120 k-points, light settings) to 15 s (384 k-points) on 4 vCPUs (AMD EPYC), summing to 70 s.", "r²SCAN+rVV10 relaxation, 2 runs (6 atoms): 9 s (384 k-points, 4 steps) and 12 s (160 k-points, 9 steps) on 16 vCPUs (AMD EPYC).", "r²SCAN+rVV10 relaxation, 2 runs (6 atoms): 15 s (80 k-points, 6 steps) and 18 s (64 k-points, 7 steps) on 4 vCPUs (AMD EPYC).", "r²SCAN+rVV10 single point with band energies (6 atoms, 192 k-points, bands at 282 k-points): 9 s on 16 vCPUs (AMD EPYC).", "r²SCAN+rVV10 single point with band energies, 2 runs (6 atoms, 192 k-points): 7 s (bands at 11 k-points) and 9 s (bands at 29 k-points) on 4 vCPUs (AMD EPYC).", "r²SCAN+rVV10+SOC single point with band energies (6 atoms, 120 k-points, bands at 13 k-points): 7 s on 16 vCPUs (AMD EPYC).", "Together these used 19 vCPU-minutes."]}}